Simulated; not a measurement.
{"step": "RhH(PF3)4* → Rh(PF3)4* + H*", "face": "MnP-type RhSi(011)", "about": "Part of a network of reactions for the thermal atomic layer deposition of RhSi on itself. The slab was cut from the crystal at rev-vdW-DF2's lattice (a = 5.570, b = 3.107, c = 6.393 Å), and is 7.0 Å thick, with its lowest 50% of atoms held and Si outermost. In rev-vdW-DF2 it had the lowest surface energy of 38 endings of 9 low-index faces that aren't polar, each in its smallest cell, at chemical potentials midway between those of the film's equilibria with its two neighbouring solids. In rev-vdW-DF2's tests of this slab with Cl, CO and an adatom, a finer k-mesh than the energies' moved an energy of adsorption by up to 0.02 eV (1.2%), and more held layers by 0.05 eV (3.8%), where the percentages are of those energies' mean size. The film is taken to be this form of the crystal, though it may grow in another, or be amorphous.", "method": "Plane-wave PAW DFT in our DFT code. rev-vdW-DF2 made the structures and vibrations, from starts that learned potentials proposed, and r²SCAN+rVV10, optB88-vdW and RPBE are single points on those structures. optB88-vdW is close kin to rev-vdW-DF2, so their agreement shows little, and RPBE has no dispersion, so it binds large fragments too weakly. A star marks what is adsorbed. Each fragment is alone in its cell on a clean face, where a film that grows is crowded and rough. Energies are electronic, with no zero-point energy unless they say so. The slab is Rh48Si48, with its lowest 48 atoms held, in a cell of 1.58 nm² by 27.5 Å, with a dipole correction. Its k-mesh is 2×2 shifted for structures and 2×2 shifted for energies, which are extrapolated from a Gaussian smearing of 0.2 eV. Each energy had a search for lower electronic states. rev-vdW-DF2's also tested for a magnet, and the other methods have spin only where it found one. Wavenumbers are with the slab held still, so by the reduced mass the stretch of a bond to one of its atoms is too low, by up to about half where that atom is much the lighter. Reactants and products are each at their lowest found, and apart, from runs that aren't among those timed here. For a metal complex that any cycle doses, a whole silane, H2, O2, O3 and N2O, that is only among the forms in which it lands from the gas. Free molecules and solids were relaxed in rev-vdW-DF2 too, in cells and meshes of their own, and each method has one cutoff for them and the slab. Atoms count as bonded within 1.22 times the sum of their covalent radii plus 0.1 Å, and hollows of different stacking aren't told apart.", "search": "The learned potential PET-MAD began 18 scans and 40 guesses with the bonds half made, and refined the lowest, which it also tried at 24 other places. Another learned potential climbed from 32 copies of the lowest tops. DFT tried 4 of the lowest paths, and a lower one may exist. Moves between sites and conformers are taken to be faster than the step. One calculator jumped between all these structures, which is the likely cause of any warning on its trajectory's energy.", "known_errors": ["Against 15 barriers of small molecules on Ru, Rh, Ir and NiAl, derived from measurements (three are those of functionals that match molecular beams, one of them RPBE), the mean absolute error was 0.41 eV (46% of the mean size) in rev-vdW-DF2, 0.50 (55%) in r²SCAN+rVV10, 0.35 (39%) in optB88-vdW and 0.16 (18%) in RPBE. On average rev-vdW-DF2 put the 7 from the gas 0.56 eV (77%) too low, the 5 splittings on the surface 0.29 eV (31%) too low and the 3 recombinations 0.28 eV (22%) too high. In rev-vdW-DF2, 29 differences between them of over 0.2 eV (0.87 on average) were 58% off, and 86% had the right sign. So rev-vdW-DF2 missed our pass mark (0.2 eV and 25%, with differences under 50% off and 85% right in sign). RPBE met it. Trends between faces are barely tested. No measured case had a halogen, a precursor or a large ligand, or was on Mo or a silicide.", "In all 26 whole reactions that were checked against tabulated enthalpies (of metal halides, carbonyls and RuO₄), all four methods put the way from the gaseous precursor to the film too far uphill, by a mean 1.6 to 1.9 eV a molecule (47% to 57% of the mean size). Their spread doesn't show this error, and how it's shared among the steps is unknown.", "A random 162 steps were searched again on PET-MAD alone, about three times as hard and from another seed. In rev-vdW-DF2 its top was over 0.1 eV lower (about 14% of a typical barrier) in 24, and that much higher in 11. Only 10 of the lower ones were converged saddles that lead to the products, and those were at most 0.5 eV lower.", "As a test of the program alone, VASP made r²SCAN+rVV10 single points on the same structures for 1099 steps of smaller fragments without spin. Its barriers differed from our DFT code's by a mean 0.004 eV (0.6% of their mean size), and by at most 0.03."], "outcome": "The top is a saddle that was converged on DFT's forces, with a negative curvature along its mode. DFT relaxations from its two sides gave the structures before and after it. Those could stop at 0.05 eV/Å, so either may be a shelf and no true minimum.", "top_above_the_reactants_eV": {"rev-vdW-DF2": 0.31, "r²SCAN+rVV10": 0.24, "optB88-vdW": 0.33, "RPBE": 0.78, "range": "0.54 eV, 130% of their mean size (0.09 eV without RPBE)"}, "top_above_the_free_molecule_eV": {"rev-vdW-DF2": -0.32, "r²SCAN+rVV10": -0.55, "optB88-vdW": -0.53, "RPBE": 1.15, "range": "1.70 eV, 267% of their mean size (0.23 eV without RPBE)", "signs": "differ, but only by RPBE's"}, "reaction_energy_eV": {"rev-vdW-DF2": -0.92, "r²SCAN+rVV10": -1.16, "optB88-vdW": -0.87, "RPBE": 0.35, "range": "1.51 eV, 183% of their mean size (0.29 eV without RPBE)", "signs": "differ, but only by RPBE's"}, "rates": {"about": "By transition-state theory, at kT/h over the highest in free energy of the top and the two sides, with no tunnelling, diffusion or count of equivalent paths. Where two fragments meet, a constant is per site, and is to be multiplied by both coverages. The adsorbate's atoms vibrate harmonically on a rigid slab, with imaginary modes and those under 50 cm⁻¹ raised to that, which understates the entropy of what is loosely bound.", "°C": [200, 300, 400], "forward": {"rev-vdW-DF2_zero_point_change_to_the_top_eV": -0.08, "rev-vdW-DF2_prefactor_over_the_top_at_300_°C_per_s": "1.9e+12", "log10_rate_constant_per_s": {"rev-vdW-DF2": [9.7, 10.2, 10.5], "r²SCAN+rVV10": [10.5, 10.8, 11.1], "optB88-vdW": [9.5, 10.0, 10.4], "RPBE": [4.7, 6.1, 7.0], "range": [5.8, 4.7, 4.1], "range_without_RPBE": [1.0, 0.8, 0.7]}}, "backward": {"rev-vdW-DF2_zero_point_change_to_the_top_eV": -0.08, "rev-vdW-DF2_prefactor_over_the_top_at_300_°C_per_s": "1.6e+14", "log10_rate_constant_per_s": {"rev-vdW-DF2": [1.9, 4.1, 5.6], "r²SCAN+rVV10": [0.1, 2.6, 4.4], "optB88-vdW": [2.2, 4.3, 5.9], "RPBE": [10.4, 11.1, 11.6], "range": [10.3, 8.5, 7.2], "range_without_RPBE": [2.1, 1.7, 1.5]}}, "from_the_gas": {"about": "Of an ideal gas that is trapped at every collision, and then either leaves or takes this step, on 15 sites a nm².", "collisions_per_site_and_s_at_10_Pa": [3800.0, 3400.0, 3200.0], "log10_chance_per_collision": {"rev-vdW-DF2": [-1.6, -2.1, -2.4], "r²SCAN+rVV10": [-0.1, -0.3, -0.8], "optB88-vdW": [-0.1, -0.4, -0.9], "RPBE": [-17.2, -15.0, -13.4], "range": [17.1, 14.7, 12.6], "range_without_RPBE": [1.5, 1.8, 1.6]}}}, "in_rev-vdW-DF2": {"apart": {"RhH(PF3)4*": "no bond to the slab", "Rh(PF3)4*": "Rh to 2 Rh and 2 Si; P to 2 Rh", "H*": "H to 1 Si"}, "along_the_path": {"before": {"eV_against_the_top_on_the_structures_mesh": -0.31, "parting_Rh1–H18_Å": 1.66, "bonded": "no bond to the slab"}, "top": {"eV_against_the_top_on_the_structures_mesh": 0.0, "parting_Rh1–H18_Å": 2.0, "bonded": "H to 1 Rh and 1 Si"}, "after": {"eV_against_the_top_on_the_structures_mesh": -0.8, "parting_Rh1–H18_Å": 3.97, "bonded": "Rh to 1 Si; H to 2 Rh"}}, "at_the_top": {"bonds_to_the_slab_Å": {"H18–Si(s)": [1.87], "H18–Rh(s)": [1.91]}, "own_bonds_Å": {"Rh1–P3": 2.25, "F2–P3": 1.58, "P3–F4": 1.58, "P3–F5": 1.59, "Rh1–P7": 2.25, "F6–P7": 1.58, "P7–F8": 1.59, "P7–F9": 1.58, "Rh1–P11": 2.26, "F10–P11": 1.57, "P11–F12": 1.57, "P11–F13": 1.57, "Rh1–P15": 2.27, "F14–P15": 1.58, "P15–F16": 1.59, "P15–F17": 1.58, "Rh1–H18": 2.0}, "bader_charge_e": -0.4, "bader_charges_e": {"Rh1": -0.17, "F2": -0.81, "P3": 2.39, "F4": -0.81, "F5": -0.79, "F6": -0.81, "P7": 2.37, "F8": -0.79, "F9": -0.82, "F10": -0.78, "P11": 2.48, "F12": -0.78, "F13": -0.78, "F14": -0.81, "P15": 2.35, "F16": -0.79, "F17": -0.81}, "work_function_eV": {"clean": 4.84, "with_it": 4.87}, "d_band_centre_of_the_bonded_atoms_when_clean_eV": -2.07, "largest_move_of_a_slab_atom_Å": 0.14, "wavenumbers_cm-1": "340i 15 19 19 31 32 43 50 52 53 59 65 67 86 95 100 145 160 161 181 184 187 190 197 199 246 254 271 328 332 345 347 350 353 360 364 469 470 471 499 659 773 776 786 790 797 802 809 812 818 853 856 862 903", "structure_Å": "Rh1 0.00 0.00 3.14; F2 -1.61 -2.95 2.82; P3 -0.26 -2.24 3.25; F4 0.75 -3.25 2.57; F5 -0.18 -2.84 4.71; F6 2.50 2.24 2.55; P7 2.10 0.79 3.03; F8 2.80 0.90 4.45; F9 3.26 -0.01 2.32; F10 -1.28 -0.31 6.18; P11 -0.01 0.19 5.39; F12 0.15 1.60 6.06; F13 1.08 -0.59 6.21; F14 -3.25 0.70 2.43; P15 -1.88 1.26 3.00; F16 -2.44 1.68 4.42; F17 -1.95 2.72 2.37; H18 0.03 -0.63 1.24; Rh(s) -0.29 -1.44 -0.46; Si(s) -0.07 0.88 0.14"}}, "notes": ["RhH(PF3)4* is taken as it lands from the gas, with no full bond from its Rh to the slab. A form with one may be much lower, and may be the one in which it lands on another face.", "In RPBE the reactant lies above the free molecule at this structure, so that method's rates here mean little."], "run_times": ["a search for a fragment's poses with the learned potential PET-MAD (114 atoms): 1,411 s on 16 vCPUs (AMD EPYC).", "a search for a step's saddles with the learned potential PET-MAD (114 atoms): 1,076 s on 16 vCPUs (AMD EPYC).", "rev-vdW-DF2 search for a saddle and its ends in our DFT code, with the learned potential PET-MAD choosing the steps, 2 runs (114 atoms): 795 to 3,138 s each on 16 vCPUs (AMD EPYC, Intel Xeon).", "rev-vdW-DF2 relaxation of a slab in our DFT code (96 atoms): 34 s on 16 vCPUs (AMD EPYC).", "rev-vdW-DF2 single point on a slab in our DFT code, with a search for lower electronic states, 3 runs (96 to 114 atoms): 38 to 1,762 s each on 16 vCPUs (AMD EPYC, Intel Xeon).", "r²SCAN+rVV10 single point on a slab in our DFT code, with a search for lower electronic states, 2 runs (96 to 114 atoms): 190 to 191 s each on 16 vCPUs (AMD EPYC).", "optB88-vdW single point on a slab in our DFT code, with a search for lower electronic states, 2 runs (96 to 114 atoms): 39 to 54 s each on 16 vCPUs (AMD EPYC).", "RPBE single point on a slab in our DFT code, with a search for lower electronic states, 2 runs (96 to 114 atoms): 37 to 139 s each on 16 vCPUs (AMD EPYC, Intel Xeon).", "searches for saddles and their ends with a learned potential, and not DFT (114 atoms): 26 s on one shared H100.", "rev-vdW-DF2 force constants of an adsorbate by finite differences in our DFT code, 3 runs (114 atoms): 669 to 855 s each on 16 vCPUs (AMD EPYC)."]}